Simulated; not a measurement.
{"kind": "the pinning of a ferroelectric domain wall by a point defect", "material": "AlN", "phase": "wurtzite (P6₃mc), whose non-polar parent has flat hexagonal layers. That phase is assumed, and needn't be the stable one, nor switch in practice", "condition": "on its own relaxed lattice", "wall": "180° wall on (21-30), an IDB* with a kink every 2½ cells, whose step moves those kinks", "defect": "Si in place of Al paired with C in place of N, neutral", "site": "at (0.333, 0.667, 0) and (−0.333, 0.333, 0) of the non-polar parent's cell", "method": "Plane-wave PAW DFT at 0 K, with no applied field and no zero-point energy, in our DFT code, whose builds are named with the runs below. The main method is r²SCAN+rVV10, on whose forces the structures were relaxed. The periodic cell has 216 sites and two walls, and is 27 Å long. Its vectors are held at the clean cell's, midway through a step. The defect repeats every 8.2 Å along the wall, one to 82 Å², and every energy is for that area. One wall was put at 8 places, 1.0 Å apart. At each, the defect began on its own site, wherever the switching had carried that, and its diffusion wasn't searched. Deep in a domain the defect lies 8.6 Å or more from either wall. Each time DFT relaxed it, the learned potential PET-MAD then relaxed 11 shaken copies, and DFT tried the lowest other forms that it found, and those from the wall's other places, if any. A wall's stated distance leaves out any slide or lean of under a fifth of a step. At its lowest place, the host's moves and any empty site count from a clean cell whose wall lies only about there, which can shift them by 0.1 Å or more. A climbing elastic band joins each place to the next. It began on the clean wall's path, and on another too where PET-MAD found a lower one from other orders of the moving rows. The values in r²SCAN, PBEsol, LDA and HSE06 are single points on the main method's structures, stretched to each one's own lattice, which tend to agree better than separate relaxations would. Our DFT code's energies are on a shifted 2×2×1 k-mesh, at a cutoff of 540 eV (510 in HSE06). Its search for lower electronic states was on for each of those points, which were closed shells, without spin.", "numerical_checks": "For 55 cases in AlN, GaN and ZnO, a cell of 1.5 or 2 times the area, with longer columns, changed 54 bindings by 0.012 eV on average (7% of their mean size, and 0.15 eV at most, though some under 0.04 eV rose by half or more), and one by 0.22 eV, or 46% (GaN's N vacancy with a charge of +3, which took another form in the wider cell). But the barrier through the defect, less the clean wall's, fell in 46 of the 47 that have one, on average by about 100% of its mean size, and in nine enough to change its sign. For three defects in PbTiO₃, at 2.25 times the area, those two changes were 27% and 87%. For six at HfO₂'s Pbca wall, at twice the area, they were 7% and 104%, and for a charged vacancy the second changed sign. At another of HfO₂'s (010) walls three bindings fell by 8 to 38%, most for a charged vacancy that had held the wall partway through a step. So barriers, and such bindings, hold only for the cell that is named. Other walls of fluorites, and the niobates, hadn't been compared so. In 16 cases VASP's bindings on the same structures differed by 4% on average. Three times as many shaken copies changed none of 15 defects in AlN, HfO₂ and PbTiO₃ by over 1 meV, but shakes can miss a lower form altogether. Only fluorites can have had such starts, and the method says if they did. ", "series": ["The 180° wall on (21-30), an IDB* with a kink every 2½ cells, whose step moves those kinks, in AlN, on its own relaxed lattice, with a defect at (0.333, 0.667, 0) and (−0.333, 0.333, 0) of the non-polar parent's cell, in a supercell of 216 sites, changing the defect"], "lab_check": "No measured barrier or binding energy was found, nor any directly measured wall energy, so those are unchecked. The main method met five of six marks on walls' structure and gap, which were set beforehand. At GaN's (10-10) wall one domain's Ga layers lie 7.5 pm along c from the other's N layers, against a measured 8 ± 1 (7% less), and the wall expands by 4.7 pm, against 0 ± 4, which is the miss (1.7% of the planes' spacing; Labat et al., doi:10.1021/acsnano.5b03857). That plane is lower than (11-20), as is seen. The gap there is unchanged within 0.4%, where luminescence suggests a fall of 0.55% (arXiv:1607.04036). That met its mark only barely, so small changes of a gap shouldn't be trusted. In GaN with 31% Sc, the steps between facing columns are 2% larger for the metals, and 15% smaller for N, than those imaged in a film that its authors modelled at that share (arXiv:2312.08645).", "frame": "The wall lies in the xy plane, with the domain A above it and B below, and a step moves it upwards, so that B grows. From the non-polar parent, A's cations are shifted against its anions towards +x, and B's towards −x, and at a 90° wall both towards +z as well. A row is a line of atoms along x.", "meanings": "The binding energy is how far the lowest of the wall's places lies below the defect deep in the domain that it prefers. It's about zero or negative for a defect that repels the wall. The highest climb is the largest rise from any place to a later one as the wall passes, where steps beyond those calculated are taken to have the clean barrier.", "binding_energy_eV": {"r²SCAN+rVV10": 0.069, "r²SCAN": 0.069, "PBEsol": 0.07, "LDA": 0.07, "HSE06": 0.073}, "energy_deep_in_B_less_that_deep_in_A_eV": {"r²SCAN+rVV10": 0.0, "r²SCAN": 0.0, "PBEsol": 0.0, "LDA": 0.0, "HSE06": 0.0}, "clean_wall's_barrier_eV": {"r²SCAN+rVV10": 1.025, "r²SCAN": 1.027, "PBEsol": 0.94, "LDA": 0.976, "HSE06": 1.011}, "highest_climb_to_pass_the_defect_upwards_and_downwards_eV": {"r²SCAN+rVV10": [1.446, 1.515], "r²SCAN": [1.447, 1.516], "PBEsol": [1.36, 1.43], "LDA": [1.404, 1.473], "HSE06": [1.474, 1.546]}, "agreement": "The methods agree on the sign of the defect's binding energy to the wall, and span 5% of the largest value. The methods agree on the sign of the highest climb to pass the defect, in the harder direction, less the clean wall's barrier, and span 9% of the largest value.", "as_the_wall_passes": {"states": ["defect deep in A", "wall 3.6 Å below the pair's middle", "top of band 1", "wall 2.5 Å below the pair's middle", "top of band 2", "wall 1.5 Å below the pair's middle", "top of band 3", "wall 0.5 Å below the pair's middle", "top of band 4", "wall 0.5 Å above the pair's middle", "top of band 5", "wall 1.5 Å above the pair's middle", "top of band 6", "wall 2.5 Å above the pair's middle", "top of band 7", "wall 3.6 Å above the pair's middle", "defect deep in B"], "energies_eV": {"r²SCAN+rVV10": [0.0, 0.008, 1.045, 0.019, 1.049, 0.039, 0.961, 0.092, 1.096, 0.064, 1.446, -0.036, 0.922, -0.069, 0.974, -0.032, 0.0], "r²SCAN": [0.0, 0.008, 1.047, 0.019, 1.053, 0.043, 0.971, 0.093, 1.1, 0.065, 1.447, -0.04, 0.925, -0.069, 0.977, -0.031, 0.0], "PBEsol": [0.0, 0.009, 0.959, 0.018, 0.963, 0.033, 0.873, 0.091, 1.012, 0.063, 1.36, -0.029, 0.839, -0.07, 0.888, -0.032, 0.0], "LDA": [0.0, 0.008, 0.996, 0.018, 0.998, 0.031, 0.904, 0.093, 1.049, 0.065, 1.404, -0.025, 0.875, -0.07, 0.925, -0.032, 0.0], "HSE06": [0.0, 0.008, 1.032, 0.019, 1.038, 0.044, 0.954, 0.099, 1.09, 0.068, 1.474, -0.037, 0.906, -0.073, 0.958, -0.033, 0.0]}}, "in_r²SCAN+rVV10": {"clean_wall_energy_mJ_per_m2": 292, "single_domain": {"lattice_Å": {"a": 3.104, "c": 4.973}, "change_of_polarisation_as_the_wall_passes_by_Berry_phases_µC_per_cm2": 269.7}, "deep_in_A": {"Si in place of Al": {"distances_to_the_nearest_counter_ions_Å": [1.78, 1.8, 1.81, 1.81, 3.13], "Bader_charge": 3.08}, "C in place of N": {"distances_to_the_nearest_counter_ions_Å": [1.78, 1.93, 1.93, 1.95, 2.96], "Bader_charge": -3.05}, "from_the_first_part_to_the_second_Å": [-0.55, -0.56, -1.59], "furthest_move_of_a_host_atom": "N, by 0.10 Å"}, "deep_in_B": {"Si in place of Al": {"distances_to_the_nearest_counter_ions_Å": [1.78, 1.8, 1.81, 1.81, 3.13], "Bader_charge": 3.08}, "C in place of N": {"distances_to_the_nearest_counter_ions_Å": [1.78, 1.93, 1.93, 1.95, 2.96], "Bader_charge": -3.05}, "from_the_first_part_to_the_second_Å": [0.55, -0.56, -1.59], "furthest_move_of_a_host_atom": "N, by 0.10 Å"}, "at_the_lowest_of_the_wall's_places": {"Si in place of Al": {"distances_to_the_nearest_counter_ions_Å": [1.78, 1.78, 1.79, 1.8, 3.14], "Bader_charge": 3.1}, "C in place of N": {"distances_to_the_nearest_counter_ions_Å": [1.78, 1.93, 1.93, 1.95, 2.97], "Bader_charge": -3.05}, "from_the_first_part_to_the_second_Å": [0.56, -0.57, -1.59], "furthest_move_of_a_host_atom": "N, by 0.11 Å"}}, "from_the_last_filled_level_to_the_first_empty_one_on_the_k-mesh_deep_in_A_deep_in_B_and_at_the_lowest_place_eV": {"r²SCAN+rVV10": [4.98, 4.98, 4.96], "HSE06": [5.68, 5.68, 5.67], "with_the_walls_and_no_defect": {"r²SCAN+rVV10": 5.59, "HSE06": 6.35}}, "structure_in_r²SCAN+rVV10": {"about": "The atoms within 3.9 Å of the first-named part of the defect at the lowest of the wall's places, in Å from it.", "atoms": ["Si 0.000 0.000 0.000", "C 0.558 -0.566 -1.595", "N 0.552 1.663 0.340", "N 0.554 -1.097 1.305", "N -1.798 0.014 0.044", "Al -2.406 -0.595 -1.707", "Al -2.448 1.765 0.319", "Al -2.452 -1.187 1.350", "Al 0.027 -2.894 0.971", "Al 2.514 -1.162 1.318", "Al 2.518 1.729 0.307", "Al 2.502 -0.588 -1.684", "Al 0.015 2.901 -1.024", "Al 0.010 0.596 -3.041", "Al 0.008 -2.366 -2.020", "N 3.140 0.007 0.019", "Al 0.684 2.366 2.105", "Al 0.681 -0.549 3.125", "N -1.881 -2.908 0.994", "N -1.871 2.927 -1.012", "N 0.103 1.193 3.437", "N -1.901 0.607 -3.061", "N 0.610 2.366 -2.719", "N -1.901 -2.379 -2.030", "N 0.613 -3.574 -0.660"]}, "run_times": ["r²SCAN+rVV10 relaxation of the unit cell in our DFT code, with starts or steps proposed by the learned potential PET-MAD, and its Berry phases (4 atoms): 26 s on 8 vCPUs (AMD EPYC).", "r²SCAN+rVV10 relaxations and elastic bands of a clean wall in our DFT code, with starts or steps proposed by the learned potential PET-MAD (108 atoms): 710 s on 8 vCPUs (AMD EPYC).", "r²SCAN+rVV10 single points in our DFT code, with a search for lower electronic states, 2 runs (108 to 216 atoms): 142 to 404 s each on 8 vCPUs (AMD EPYC).", "r²SCAN+rVV10 relaxations and elastic bands of the clean wall in the defect's cell, in our DFT code, with starts or steps proposed by the learned potential PET-MAD (216 atoms): 2,170 s on 16 vCPUs (AMD EPYC).", "r²SCAN+rVV10 relaxations of the defect with the wall at one place, in our DFT code, with starts or steps proposed by the learned potential PET-MAD, 10 runs (216 atoms): 122 to 258 s each on 16 vCPUs (AMD EPYC).", "r²SCAN+rVV10 relaxations in our DFT code, where the defect's forms at the wall's places differed, from each other's: 10 s on 16 vCPUs (AMD EPYC).", "r²SCAN+rVV10 elastic bands of one step of the wall, in our DFT code, with starts or steps proposed by the learned potential PET-MAD, 7 runs (216 atoms): 739 to 1,658 s each on 16 vCPUs (AMD EPYC).", "r²SCAN relaxation of the unit cell in our DFT code, with starts or steps proposed by the learned potential PET-MAD, and its Berry phases (4 atoms): 22 s on 8 vCPUs (AMD EPYC).", "r²SCAN single points in our DFT code, with a search for lower electronic states (216 atoms): 356 s on 8 vCPUs (AMD EPYC).", "PBEsol relaxation of the unit cell in our DFT code, with starts or steps proposed by the learned potential PET-MAD, and its Berry phases (4 atoms): 20 s on 8 vCPUs (AMD EPYC).", "PBEsol single points in our DFT code, with a search for lower electronic states (216 atoms): 223 s on 8 vCPUs (AMD EPYC).", "LDA relaxation of the unit cell in our DFT code, with starts or steps proposed by the learned potential PET-MAD, and its Berry phases (4 atoms): 17 s on 8 vCPUs (AMD EPYC).", "LDA single points in our DFT code, with a search for lower electronic states (216 atoms): 212 s on 8 vCPUs (AMD EPYC).", "HSE06 relaxation of the unit cell in our DFT code, with starts or steps proposed by the learned potential PET-MAD (4 atoms): 19 s on 8 vCPUs (AMD EPYC).", "HSE06 single points in our DFT code, with a search for lower electronic states, 2 runs (216 atoms): 95 to 200 s each on one H200.", "r²SCAN+rVV10 single points in our DFT code, with a search for lower electronic states (216 atoms): 925 s on 16 vCPUs (AMD EPYC).", "r²SCAN single points in our DFT code, with a search for lower electronic states (216 atoms): 554 s on 16 vCPUs (AMD EPYC).", "PBEsol single points in our DFT code, with a search for lower electronic states (216 atoms): 362 s on 16 vCPUs (AMD EPYC).", "LDA single points in our DFT code, with a search for lower electronic states (216 atoms): 980 s on 16 vCPUs (AMD EPYC)."]}